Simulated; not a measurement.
{"formula": "HgCd2S3", "space_group": "Cc", "property": "point defect", "of": {"defect": "S on Hg's site"}, "method": {"name": "HSE06 supercell at one k-point, with the atoms held where r²SCAN+rVV10 left them after a search in PBEsol, and corrected for its size", "program": "VASP 6.6.1, with our DFT code for the band gap and the permittivities, and pydefect 0.10.1 for the correction", "known_error": "This sort of defect wasn't checked systematically, but donors' levels deeper than 0.1 eV were 0.3 eV from measured ones on average, and anion vacancies' 0.5 eV."}, "notes": ["Charges from +4 to 0 were calculated, in a supercell of 48 atoms whose images lie 11.0 Å apart. There, at one mean-value k-point, away from Γ, VASP relaxed 14 defect structures with PBEsol, and then, with r²SCAN+rVV10, the best at each charge that the defect held. A relaxation stops, often at its first step in the second functional, once it is predicted to gain under 4 meV more in the first or 8 meV in the second, and that gain is counted. One that runs out of steps may have up to 50 meV left. The size correction (after Kumagai and Oba) uses a static permittivity of 11.8 to 12.6 by axis.", "VASP then ran HSE06 on three of the defect's structures and on the perfect cell, with the atoms held. Those are the states that were stable in r²SCAN or might become so, and the hybrid hasn't tested any other charge. The valence-band top is the perfect cell's highest level, moved by r²SCAN's step from its k-point to the true top, and the gap of 1.5 eV is HSE06's by our DFT code. These values leave out spin–orbit coupling, which hardly changes the ground state's gap.", "The remaining notes are on the crystal's structure and ground state.", "Without spin–orbit coupling, a narrow gap in r²SCAN+rVV10 of a compound of Sb, Te, Hg or Tl can be too wide as well as too narrow."], "caution": "Some of these results are doubtful; see the notes after them.", "structure": {"cell": {"a": 7.182, "b": 12.436, "c": 7.188, "beta": 109.53}, "sites": [["Hg", "4a", 0, 0.0841, 0], ["Cd", "4a", 0.0001, 0.25, 0.5002], ["Cd", "4a", 0.4985, 0.0829, 0.5002], ["S", "4a", 0.3729, 0.4159, 0.123], ["S", "4a", 0.3739, 0.2483, 0.6266], ["S", "4a", 0.3774, 0.0837, 0.1266]], "relaxed_in": "r²SCAN+rVV10", "starting_structure": "a calculated one from the Alexandria database"}, "values": {"host_band_gap_eV": 1.52, "stable_charges": [2, 1, 0], "further_charges_may_be_stable": true, "transition_levels": [{"charges": "+2/+1", "above_valence_band_eV": 0.11, "below_conduction_band_eV": 1.41}, {"charges": "+1/0", "above_valence_band_eV": 0.8, "below_conduction_band_eV": 0.72}]}, "ground_state": {"method": "r²SCAN+rVV10", "program": "our DFT code", "energy_above_hull_meV_per_atom": 18, "magnetic_order": "none"}, "notes_on_the_results": {"notes": ["As the Fermi level rises through the gap, the defect's charge goes from +2 to +1, then 0. (+2/+1) lies 0.11 eV above the valence-band top and 1.41 eV below the conduction-band bottom. (+1/0) lies 0.80 eV above the valence-band top and 0.72 eV below the conduction-band bottom. No negative state was found to be stable in the gap.", "Counting from the valence-band top, the study from r²SCAN+rVV10's energies, in the same gap, has (+2/+1) at 0.17 eV; (+1/0) at 0.77 eV.", "At a charge of +2, it has 4 S at 1.99 to 2.73 Å, where Hg had 4 S at 2.56 Å, and lies 0.3 Å off the site. At a charge of +1, with one unpaired electron and 60% of the atoms' spin on two S, it has 2 S at 2.03 to 2.09 Å, where Hg had 4 S at 2.56 Å (of which 2 S are now 2.95 Å away), and lies 0.6 Å off the site. At a charge of 0, it has 3 S at 2.16 to 2.73 Å, where Hg had 4 S at 2.56 Å (of which 1 S is now 3.32 Å away), and lies 0.8 Å off the site.", "No run was made at a negative charge, since the search stops where PBEsol shows no level of the defect's own for more electrons, so such a state isn't ruled out. That near the valence-band top, and at so high a charge, (+2/+1) may not lie in the gap at all, given the error of the correction for the cell's size.", "Places off the site weren't searched at a charge of +4, and so small an ion may lie lower at one. Only the nearest neighbours are listed, so longer bonds may be left out."]}, "run_times": {"this_property": ["Our DFT code, r²SCAN single point, 2 runs (12 atoms): 10 s (32 k-points) and 32 s (135 k-points) on 4 vCPUs (AMD EPYC).", "Our DFT code, r²SCAN single point with band energies (12 atoms, 84 k-points, bands at 150 k-points): 22 s on 16 vCPUs (AMD EPYC).", "Our DFT code, r²SCAN single point with band energies, 2 runs (12 atoms): 18 s (4×4×4 k-mesh, bands at 4 k-points) and 33 s (84 k-points, bands at 5 k-points) on 4 vCPUs (AMD EPYC).", "Our DFT code, HSE06 single point (12 atoms, 63 k-points): 2.4 min on 16 vCPUs (AMD EPYC).", "Our DFT code, r²SCAN DFPT Γ-point phonons, permittivity and Born charges with their ground state (12 atoms, 84 k-points, 288-point k-mesh for the density and further k-points of its own for the field's response): 5.0 min on 16 vCPUs (AMD EPYC).", "pydefect, finite-size charge corrections, 14 runs: 2 to 3 s each on 4 vCPUs, summing to 36 s.", "Its runs, timed or not, include those on the perfect crystal, and the semilocal search for the defect's structures."]}}